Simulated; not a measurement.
{"formula": "V3Mo", "space_group": "Fm-3m", "property": "orbital make-up of the electronic states", "method": {"name": "r²SCAN, with Löwdin's projections of the states", "program": "our DFT code", "known_error": "In our tests on 61 crystals, our DFT code and VASP agreed within 0.05 eV on a centre and 1 point on a share nine times in ten, but another choice of orbitals often changes a share by 10 to 60% of itself, and typically moves a centre by 0.1 eV, or by 0.3 for an early metal's d and 0.7 for a metal's p."}, "notes": ["Our DFT code projects the states on free atoms' orbitals, made orthogonal by Löwdin's method, and our own script averages over energy, so counts and shares are approximate.", "A shell's centre is the mean energy of the middle 80% of its filled states, over all its element's atoms, and its marks are the means around their 10% and 90% points. Its count includes its share of the bonds, so a formally empty shell has one too.", "Energies are from the Fermi level, and states are counted down to −17 eV. A shell may have gaps between its marks, so its centre is a mean and needn't be a level. Weight in a distant band can pull a mark far out, and the centre too.", "Densities of states are of both spins, and are converged to about 5%, except beside narrow peaks and in dips. Those at the Fermi level are averaged over about 0.1 eV, so beside a steep edge they take in its tail.", "The rest of the states lies in shells that aren't named, such as most elements' outer s, or in no orbital, as between the atoms. Most metals' empty p shells aren't projected on, so their neighbours' counts and shares take in part of that weight."], "caution": "The crystal's structure or ground state is in some doubt; see the notes after the results.", "values": {"filled_shells": {"V 3d": {"electrons_per_atom": 3.9, "centre_eV": -1.47, "lower_mark_eV": -3.2, "upper_mark_eV": -0.3}, "Mo 4d": {"electrons_per_atom": 5.5, "centre_eV": -2.19, "lower_mark_eV": -3.6, "upper_mark_eV": -0.7}}, "states_at_the_fermi_level_per_eV_per_atom": 1.31, "mean_states_per_eV_per_atom_in_ranges_from_the_fermi_level": {"−1.5 to 0 eV": 1.42, "−0.3 to 0 eV": 1.27, "0 to 0.3 eV": 0.98, "0 to 1.5 eV": 0.69}, "shares_at_the_fermi_level_percent": {"V 3d": 75, "Mo 4d": 11, "the rest": 14}, "states_at_the_fermi_level_per_eV_per_atom_of_its_element": {"V 3d": 1.3, "Mo 4d": 0.57}}, "structure": {"cell": {"a": 6.06}, "sites": [["V", "4a", 0, 0, 0], ["V", "8c", 0.25, 0.25, 0.25], ["Mo", "4b", 0.5, 0.5, 0.5]], "relaxed_in": "r²SCAN", "starting_structure": "a calculated one from the Open Quantum Materials Database"}, "ground_state": {"method": "r²SCAN", "program": "our DFT code", "energy_above_hull_meV_per_atom": 14, "magnetic_order": "antiferromagnetic"}, "notes_on_the_results": {"notes": ["Within 1.5 eV of the Fermi level the density of states, per eV and atom and averaged over about 0.1 eV, is highest (1.98) at −0.50 eV. It stays above half of that from −1.18 to +0.13 eV. Within 1.5 eV of the Fermi level it is lowest (0.46) at +1.00 eV.", "The remaining notes are on the crystal's structure and ground state.", "Another structure of this formula, one from OQMD in space group Cmcm, lies 6 meV per atom below the crystal.", "DFT often gives a metal weak moments that the real one lacks, so this one's may not be real.", "In its magnetic order, a distortion strains the crystal by up to 1.2%, which is averaged out in the structure that is given."]}, "run_times": {"this_property": ["Our DFT code, r²SCAN single point with density of states (8 atoms, 10×10×10 k-mesh, 18×18×18 k-mesh for the density of states, spin-polarised): 61 s on 16 vCPUs (Intel Xeon)."]}}